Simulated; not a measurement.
{"formula": "TiPtSi", "space_group": "F-43m", "property": "infrared spectrum", "method": {"name": "r²SCAN, from the harmonic vibrations at Γ and the Born charges", "program": "dft", "known_error": "In our tests of r²SCAN on 200 measured infrared and Raman lines of 41 crystals, half of the frequencies were within 1.6% and nine in ten within 7%, soft ones worst, but no intensity was compared with a measurement."}, "notes": ["By symmetry, the optical modes are 2T2, seen in both Raman and infrared spectra.", "Only a few kinds of bond are examined in naming a mode's motion, so it may also stretch others.", "The lines are at their harmonic, transverse frequencies. Stability away from Γ wasn't calculated. Intensities are areas, averaged over directions and for a mole of the formula as it's written. A relative one has the largest as 100. Only the main shares of the kinetic energy are given.", "The values leave out spin–orbit coupling.", "The remaining notes are on the crystal's structure and ground state.", "In an intermetallic compound, boride, carbide or silicide of a transition metal, the gap in r²SCAN can be too wide as well as too narrow.", "With spin–orbit coupling a gap in r²SCAN is usually too narrow, so it needn't be nearer the real one than the gap without."], "caution": "The crystal's structure or ground state is in some doubt; see the notes after the results.", "values": {"infrared_active_lines": 2, "strongest_line_cm-1": 256, "its_intensity_km_per_mol": 1034, "total_intensity_km_per_mol": 1035, "highest_polar_longitudinal_frequency_cm-1": 295, "lines": [{"frequency_cm-1": 256, "symmetry": "T2", "relative_intensity": 100, "raman_active": true, "kinetic_energy": "Ti 51%, Pt 28%, Si 21%"}, {"frequency_cm-1": 294, "symmetry": "T2", "relative_intensity": 0, "raman_active": true, "kinetic_energy": "Si 69%, Ti 31%", "motion": "stretches Pt–Si"}]}, "structure": {"cell": {"a": 5.868}, "sites": [["Ti", "4a", 0, 0, 0], ["Pt", "4c", 0.25, 0.25, 0.25], ["Si", "4b", 0.5, 0.5, 0.5]], "relaxed_in": "r²SCAN", "starting_structure": "a calculated one from the Alexandria database"}, "ground_state": {"method": "r²SCAN", "program": "dft", "energy_above_hull_meV_per_atom": 12, "magnetic_order": "none"}, "notes_on_the_results": {"notes": ["The Born charges, as means over directions and each element's atoms, are 2.89 for Ti, −4.39 for Pt and 1.50 for Si. A flat surface's strongest phonon polariton, at which the permittivity is −1, lies at 292 cm⁻¹.", "The remaining notes are on the crystal's structure and ground state.", "The crystal lies 12 meV per atom above another structure of this formula, one from the Materials Project in space group Pnma."]}, "run_times": {"this_property": ["r²SCAN DFPT Γ-point phonons, permittivity and Born charges with their ground state (3 atoms, 7×7×7 k-mesh, further k-points of its own for the field's response): 24 s on 4 vCPUs (Intel Xeon)."]}}